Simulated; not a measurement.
{"formula": "LiUO2(AsO4)", "space_group": "P-1", "property": "electric field gradients and quadrupole couplings", "method": {"name": "r²SCAN", "program": "dft", "known_error": "In our tests on 74 crystals, 83 quadrupole couplings of various elements lay typically 10% from the measured ones, and within 25% four times in five, though small ones can be far off."}, "notes": ["The gradients are for atoms at rest. Vzz is the tensor's principal value of largest size. A coupling is the size of eQVzz/h, for the isotope's tabulated quadrupole moment Q (Stone, IAEA, INDC(NDS)-0833, 2021). A site's number counts its element's sites in the structure's order. The gradients are calculated with harder PAW data than usual, which can change the gradients at elements other than U by about a tenth.", "Spin–orbit coupling is left out, which can move the gradients at and beside U. In our tests it moved some heavy elements' by next to nothing, and Bi's in Bi₂Se₃ by over half.", "The remaining notes are on the crystal's structure and ground state.", "Where empty 5f levels set the gap, that in r²SCAN can be far narrower than a hybrid functional's, and we haven't tested it against measurement.", "With spin–orbit coupling a gap in r²SCAN is usually too narrow, so it needn't be nearer the real one than the gap without."], "caution": "Some of these results are doubtful; see the notes after them.", "structure": {"cell": {"a": 5.044, "b": 5.338, "c": 10.11, "alpha": 89.42, "beta": 97.24, "gamma": 104.84}, "sites": [["Li", "2i", 0.0464, 0.4383, 0.7708], ["U", "1a", 0, 0, 0], ["U", "1h", 0.5, 0.5, 0.5], ["As", "2i", 0.4141, 0.0161, 0.7418], ["O", "2i", 0.1803, 0.4964, 0.3972], ["O", "2i", 0.189, 0.8284, 0.8364], ["O", "2i", 0.2302, 0.308, 0.9747], ["O", "2i", 0.2755, 0.8594, 0.1661], ["O", "2i", 0.286, 0.257, 0.6729], ["O", "2i", 0.4587, 0.8285, 0.6195]], "relaxed_in": "r²SCAN", "starting_structure": "a calculated one from the Materials Project"}, "values": {"sites": {"Li": {"Vzz_1e21_V_per_m2": -0.051, "asymmetry": 0.98, "isotope": "7Li", "quadrupole_coupling_size_MHz": 0.049, "highest_NQR_line_MHz": 0.028}, "U1": {"Vzz_1e21_V_per_m2": 100, "asymmetry": 0.14, "Vzz_axis": "towards a neighbouring O"}, "U2": {"Vzz_1e21_V_per_m2": 81.2, "asymmetry": 0.74, "Vzz_axis": "towards a neighbouring O"}, "As": {"Vzz_1e21_V_per_m2": -1.5, "asymmetry": 0.07, "isotope": "75As", "quadrupole_coupling_size_MHz": 11.3, "highest_NQR_line_MHz": 5.66}, "O1": {"Vzz_1e21_V_per_m2": 1.54, "asymmetry": 0.82, "isotope": "17O", "quadrupole_coupling_size_MHz": 0.951, "highest_NQR_line_MHz": 0.259}, "O2": {"Vzz_1e21_V_per_m2": 12.1, "asymmetry": 0.19, "isotope": "17O", "quadrupole_coupling_size_MHz": 7.46, "highest_NQR_line_MHz": 2.22}, "O3": {"Vzz_1e21_V_per_m2": -0.36, "asymmetry": 0.59, "isotope": "17O", "quadrupole_coupling_size_MHz": 0.225, "highest_NQR_line_MHz": 0.064}, "O4": {"Vzz_1e21_V_per_m2": 12.3, "asymmetry": 0.06, "isotope": "17O", "quadrupole_coupling_size_MHz": 7.63, "highest_NQR_line_MHz": 2.29}, "O5": {"Vzz_1e21_V_per_m2": 12.7, "asymmetry": 0.32, "isotope": "17O", "quadrupole_coupling_size_MHz": 7.83, "highest_NQR_line_MHz": 2.3}, "O6": {"Vzz_1e21_V_per_m2": 12.9, "asymmetry": 0.27, "isotope": "17O", "quadrupole_coupling_size_MHz": 7.97, "highest_NQR_line_MHz": 2.36}}}, "ground_state": {"method": "r²SCAN", "program": "dft", "energy_above_hull_meV_per_atom": 0, "magnetic_order": "none"}, "notes_on_the_results": {"notes": ["Where the asymmetry is near 1, Vzz's sign and axis say little."]}, "run_times": {"this_property": ["r²SCAN single point with electric field gradients (18 atoms, 168 k-points, 800 eV cutoff): 38 s on 16 vCPUs (AMD EPYC)."]}}